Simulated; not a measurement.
{"formula": "Zr5Co2Bi", "space_group": "I4/mcm", "property": "magnetic moments under pressure", "method": {"name": "r²SCAN, from cells of slightly less and more volume with the shape and atoms relaxed, at 0 K", "program": "dft", "known_error": "In our tests of r²SCAN on three strongly magnetic metals, the net moment's fall with pressure was within 12% of the measured one in two of them, but three times too small in YFe₂, and in 29 crystals whose d ln m/d ln V was 1 or more, another meta-GGA found no magnetic order in half, and typically differed by a factor of two in the rest."}, "notes": ["The values leave out spin–orbit coupling.", "The remaining notes are on the crystal's structure and ground state.", "r²SCAN puts the magnetic metals Cr, Fe and Co too low in energy beside many of their compounds, so one that has been made can seem unstable, most of all where that element is among its competing phases."], "caution": "Some of these results are doubtful; see the notes after them.", "values": {"log_moment_slope_with_log_volume": null, "hydrostatic_bulk_modulus_GPa": 90.4}, "structure": {"cell": {"a": 7.118, "c": 12.998}, "sites": [["Zr", "4c", 0, 0, 0], ["Zr", "16l", 0.1576, 0.6576, 0.1265], ["Co", "8h", 0.3665, 0.8665, 0], ["Bi", "4a", 0, 0, 0.25]], "relaxed_in": "r²SCAN", "starting_structure": "a calculated one from the Alexandria database"}, "ground_state": {"method": "r²SCAN", "program": "dft", "energy_above_hull_meV_per_atom": 89, "magnetic_order": "antiferromagnetic", "kind_of_order_is_decided_in_this_method": false}, "notes_on_the_results": {"notes": ["With 2% less and more volume (steps of 0.02 in ln V), and the shape and atoms relaxed, in the same magnetic order, the pressure changes by +1.88 and −1.74 GPa, which is a bulk modulus of 90.4 GPa. Each 1% of volume changes a by 0.33% and c by 0.34%.", "The integral of the spin density's size, which is 0.21 μB per atom, changes by −17.61% when squeezed and by +9.66% when stretched. Those make no single slope, as where the spin state changes. The squeezed side alone gives a d ln m/d ln V of 8.81 and the stretched side 4.83, and neither counts as a result.", "Its elastic constants didn't settle whether the structure is mechanically stable, and these results are for it with its symmetry kept.", "The remaining notes are on the crystal's structure and ground state.", "The magnetic order is undecided, since the lowest states are too close to rank with confidence. DFT often gives a metal weak moments that the real one lacks, so this one's may not be real."]}, "run_times": {"this_property": ["r²SCAN relaxation in a fixed cell, 7 runs (32 atoms, 150 k-points, spin-polarised): from 2.7 min (3 steps) to 5.5 min (4 steps) on 16 vCPUs (AMD EPYC), summing to 26 min."]}}